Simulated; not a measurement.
{"formula": "Li7Co5O12", "space_group": "P-1", "property": "magnetic ground state among collinear orders", "method": {"name": "r²SCAN+U (U = 2.3 eV on Co)", "program": "dft", "known_error": "On oxides and halides with a U in our tests, it told rightly whether a magnet has a net moment or is an antiferromagnet in 158 of 184, missed measured ordered moments by 0.3 μB on average, and gave an order to 10 of 11 that really have none. Its competing phases and elements may have used any of our builds. Put on one zero, their energies agreed within 0.13 meV per atom in nine of ten, but about one magnetic run in fifty ended in another state."}, "notes": ["The moments are spins alone, and a site's is that within a sphere whose radius is about 0.4 of its atom's shortest bond.", "A label such as Co2 counts that element's sites, in the structure's order.", "The crystal's structure is within 0.1 Å of space group C2/m.", "In our tests on oxides, the gap in r²SCAN with a U missed measured ones by 0.5 eV on average, and was about as often too wide as too narrow.", "With a U, an order of the d orbitals can distort a crystal far more than it really does."], "caution": "Some of these results are doubtful; see the notes after them.", "structure": {"cell": {"a": 4.854, "b": 4.854, "c": 9.488, "alpha": 80.06, "beta": 85.26, "gamma": 60.23}, "sites": [["Li", "1a", 0, 0, 0], ["Li", "2i", 0.0016, 0.7545, 0.7498], ["Li", "2i", 0.3289, 0.0818, 0.7498], ["Li", "2i", 0.3308, 0.586, 0.2494], ["Co", "1g", 0, 0.5, 0.5], ["Co", "2i", 0.3297, 0.3297, 0], ["Co", "2i", 0.3338, 0.8331, 0.4999], ["O", "2i", 0.0012, 0.1288, 0.6106], ["O", "2i", 0.0073, 0.3929, 0.8877], ["O", "2i", 0.3322, 0.2045, 0.3909], ["O", "2i", 0.3349, 0.4622, 0.6091], ["O", "2i", 0.3555, 0.9698, 0.1123], ["O", "2i", 0.3583, 0.6786, 0.8892]], "relaxed_in": "r²SCAN+U (U = 2.3 eV on Co)", "starting_structure": "a calculated one from the Materials Project"}, "values": {"magnetic_order": "antiferromagnetic", "kind_of_order_is_decided_in_this_method": true, "net_moment_μB_per_formula_unit": 0.0, "site_moments_μB": {"Co2": [0.94, -0.94], "O2": [0.09, -0.09], "O5": [0.09, -0.09]}, "list_of_orders": [{"order": "spins opposed in all of the Co2–Co2 pairs at 2.78 Å, all at 2.85 Å and none at 9.48 Å", "energy_meV_per_magnetic_atom": -5.2}, {"order": "the ground state's order (spins opposed in all of the Co2–Co2 pairs at 2.78 Å, all at 2.85 Å and all at 9.48 Å)", "energy_meV_per_magnetic_atom": -5.2}, {"order": "spins opposed in all of the Co2–Co2 pairs at 2.78 Å, none at 2.85 Å and none at 9.48 Å", "energy_meV_per_magnetic_atom": -4.3}, {"order": "spins opposed in all of the Co2–Co2 pairs at 2.78 Å, none at 2.85 Å and all at 9.48 Å", "energy_meV_per_magnetic_atom": -4.3}, {"order": "parallel spins", "energy_meV_per_magnetic_atom": 0}]}, "ground_state": {"method": "r²SCAN+U", "program": "dft", "energy_above_hull_meV_per_atom": 0}, "notes_on_the_results": {"notes": ["By their coarse meshes of k-points, the list's energies can be several meV off.", "The crystal's relaxation began in space group C2/m with 24 atoms in the primitive cell, and didn't keep that symmetry.", "Spins are opposed in all of the Co2–Co2 pairs at 2.78 Å and in all at 2.86 Å. The spins form alternating (100) layers, 1.4 to 2.8 Å apart.", "This is the lowest state found from 23 collinear starts. The list's distances and energies, per magnetic atom, are from rougher runs with fewer k-points, on the structure relaxed from parallel spins. With the two compared states relaxed and with the full k-points, this state lies 5.8 meV per magnetic atom below parallel spins. The list leaves out further states, from −2.7 up. The atoms that count as magnetic here are 2/5 of the Co.", "The electrons with a U may settle in several states, and this is the lowest that a search found in this cell. The orbitals with a U have less symmetry than the starting structure, and the atoms were free to follow. A run that starts from free atoms' orbitals, with high parallel spins, ends instead in a metal with moments of 3.0 μB. That lies 193 meV per atom above the lowest state that a search of the orbitals finds, with both on a starting guess that a learned potential had relaxed and DFT hadn't."]}}